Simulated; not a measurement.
{"formula": "CsBaBiCl6", "space_group": "P-31c", "property": "relaxed structure and formation energy", "method": {"name": "r²SCAN+rVV10", "program": "dft"}, "notes": ["A learned potential took the relaxation's first steps, and DFT finished it. No distortion of lower symmetry was looked for, except any that an order of spins or orbitals brings, so the crystal may be unstable against one.", "The values with spin–orbit coupling rest on a further run, with no atom moved. All the others leave it out. In our tests on four compounds of Pb, formation energies lay 0.12 eV per atom below measured enthalpies on average without the coupling, and 0.03 below with it.", "The hull is built from a list of measured and predicted phases of these elements, in the same method. Most of those were relaxed by a learned potential and then loosely by DFT, which in a few left the potential's cell as it was.", "Without spin–orbit coupling, which lowers free atoms of Tl, Pb, Bi and Po, the cohesive energy is too high.", "The formation energy is relative to bcc Cs, bcc Ba, rhombohedral Bi and Cl₂ molecules.", "Our list of phases has no other structure of this formula, so none was compared.", "Without spin–orbit coupling, the gap in r²SCAN+rVV10 of a compound of Pb, Bi or Po can be far wider than the real one, as it is in PbTe and Bi₂Te₃.", "With spin–orbit coupling a gap in r²SCAN+rVV10 is usually too narrow, so it needn't be nearer the real one than the gap without."], "values": {"formation_energy_eV_per_atom": -2.035, "energy_above_hull_meV_per_atom": 97, "cohesive_energy_eV_per_atom": 3.53, "band_gap_eV": 4.77, "gap_is_direct": true, "least_direct_gap_eV": 4.77, "density_g_per_cm3": 3.32, "volume_Å3_per_atom": 38.44, "magnetic_order": "none", "formation_energy_with_spin_orbit_eV_per_atom": -1.985, "band_gap_with_spin_orbit_eV": 3.5, "least_direct_gap_with_spin_orbit_eV": 3.5, "dimensions_of_bonding": 3, "is_polar": false, "nearest_neighbours_Å": {"Bi–Cl": 2.72, "Ba–Cl": 3.07, "Cs–Cl": 3.42}, "neighbours": {"Cs": "6 Cl at 3.42 Å [CsCl₆ octahedron, angles 84 to 96°]", "Ba": "6 Cl at 3.07 Å [BaCl₆ octahedron, angles 73 to 96°]", "Bi": "6 Cl at 2.72 Å [BiCl₆ octahedron, angles 85 to 95°]", "Cl": "1 Bi at 2.72 Å, 1 Ba at 3.07 Å and 1 Cs at 3.42 Å"}, "lowest_mixture_of_other_formulas": [{"formula": "Cs3Bi2Cl9", "space_group": "Pnma", "share_of_atoms": 0.518, "formation_energy_eV_per_atom": -1.798, "structure_is_from": "the Materials Project"}, {"formula": "Ba2BiCl7", "space_group": "P2_1/c", "share_of_atoms": 0.37, "formation_energy_eV_per_atom": -2.33, "structure_is_by_analogy": true}, {"formula": "BaCl2", "space_group": "Pnma", "share_of_atoms": 0.111, "formation_energy_eV_per_atom": -3.03, "structure_is_from": "the Materials Project"}], "energy_above_that_mixture_meV_per_atom": 97}, "structure": {"cell": {"a": 7.745, "c": 13.319}, "sites": [["Cs", "2b", 0, 0, 0], ["Ba", "2c", "1/3", "2/3", 0.25], ["Bi", "2d", "2/3", "1/3", 0.25], ["Cl", "12i", 0.0332, 0.3935, 0.6327]], "relaxed_in": "r²SCAN+rVV10", "before_relaxation": {"source": "a calculated one from the Alexandria database", "space_group": "P-31c", "cell": {"a": 7.777, "c": 14.597}, "sites": [["Cs", "2b", 0, 0, 0], ["Ba", "2c", "1/3", "2/3", 0.25], ["Bi", "2d", "2/3", "1/3", 0.25], ["Cl", "12i", 0.034, 0.3885, 0.6421]]}}, "notes_on_the_results": {"notes": ["Through its 6 Cl, Ba shares edges with 3 Bi. Through its 6 Cl, Bi shares edges with 3 Ba. That count leaves out Cs.", "No moments survive from a start with parallel spins.", "The band gap is direct, at M."], "on_the_method": {"known_error": "On compounds with a large volume per atom in our tests, it missed measured formation enthalpies by 0.06 eV per atom and volumes by 1.7% on average. Its competing phases and elements may have used any of our builds. Put on one zero, their energies agreed within 0.13 meV per atom in nine of ten, but about one magnetic run in fifty ended in another state."}}, "run_times": {"relaxation_and_ground_state": ["The learned potential PET-MAD, first guess at the structure, which DFT may not use (18 atoms): 9 s on 4 vCPUs (Intel Xeon).", "r²SCAN+rVV10 single point, 2 runs (18 atoms): 7 s (12 k-points) and 57 s (18 k-points, spin-polarised) on 4 vCPUs (Intel Xeon).", "r²SCAN+rVV10 relaxation, 3 runs (18 atoms): from 5 s (18 k-points, 2 steps) to 17 s (18 k-points, 8 steps) on 16 vCPUs (Intel Xeon), summing to 37 s.", "r²SCAN+rVV10 single point with band energies, 3 runs (18 atoms, 18 k-points): from 8 s (bands at 15 k-points) to 13 s (bands at 28 k-points) on 16 vCPUs, summing to 31 s.", "r²SCAN+rVV10+SOC single point with band energies, 2 runs (18 atoms, 12 k-points): 17 s (bands at 10 k-points) and 53 s (with a search for the band edges over many further k-points) on 16 vCPUs (Intel Xeon).", "Together these used 42 vCPU-minutes."]}}